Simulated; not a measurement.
{"formula": "C2H6N4O", "space_group": "P2_1/c", "property": "lattice thermal conductivity", "of": {"temperature_K": 300}, "method": {"name": "the phonons' Boltzmann equation with three-phonon, four-phonon and isotope scattering, and wave-like tunnelling between branches, on forces from r²SCAN+rVV10", "program": "The DFT code, phono3py 4.13 and FourPhonon 1.3, with our own scripts for the force constants", "known_error": "In our tests near 300 K, some in PBEsol, crystals that were too anharmonic for this method or had imaginary modes came out at 0.3 to 4 times the measured value."}, "notes": ["An element's sites are numbered in the order in which the structure lists them.", "Wavevectors q are in the reciprocal axes of the conventional cell.", "The remaining notes are on the crystal's structure and ground state.", "In a crystal of molecules, the gap in r²SCAN+rVV10 was typically 35 to 45% narrower than by G₀W₀ in our tests."], "caution": "Some of these results are doubtful; see the notes after them.", "values": {"conductivity_W_per_m_K": null}, "structure": {"cell": {"a": 3.712, "b": 10.996, "c": 11.01, "beta": 91.75}, "sites": [["C", "4e", 0.0825, 0.1678, 0.2558], ["C", "4e", 0.1793, 0.7442, 0.9121], ["H", "4e", 0.1731, 0.1146, 0.8023], ["H", "4e", 0.2308, -0.0076, 0.897], ["H", "4e", 0.2721, 0.5613, 0.9118], ["H", "4e", 0.3958, 0.6372, 0.0462], ["H", "4e", 0.5133, 0.1128, 0.9102], ["H", "4e", 0.4819, 0.518, 0.7117], ["O", "4e", 0.1764, 0.6586, 0.4728], ["N", "4e", 0.0567, 0.7364, 0.7932], ["N", "4e", 0.2159, 0.0854, 0.3086], ["N", "4e", 0.3087, 0.6402, 0.9585], ["N", "4e", 0.3569, 0.0608, 0.8502]], "relaxed_in": "r²SCAN+rVV10", "starting_structure": "a measured one from the Crystallography Open Database"}, "ground_state": {"method": "r²SCAN+rVV10", "program": "dft", "energy_above_hull_meV_per_atom": 65, "magnetic_order": "none"}, "notes_on_the_results": {"notes": ["The conductivity isn't settled, since the calculation gives its phonons a mean width of 27.1% of their frequencies, counting none as over 100%, which is too wide for the method, whose limit is 8%. That width may be the method's error, since the crystal has stiff bonds, with phonons up to 3604 cm⁻¹, and where such bonds swing, as in a molecular ion, this method can overstate four-phonon scattering. Without four-phonon scattering, whose calculated rates are unsure once they are so high, the mean width would be 3.7%. The fitted force constants give no imaginary phonon.", "Much of the heat would pass by tunnelling between modes, which this method overestimates in a crystal of weakly bound layers, chains or molecules. The solution itself came to 1.54 W/(m K), as a mean over directions. That and the figures below may be far off, and count as no values. In our tests, crystals that were too anharmonic mostly came out at 0.4 to 0.9 times their measured conductivities, but CuI at 4 times. The force constants were fitted to the forces in 70 randomly displaced supercells, with Born charges found by perturbation theory with r²SCAN.", "By direction, the solution came to 1.04 W/(m K) along a, 1.77 along b and 1.77 along c, and its principal values are 0.81, 1.77 and 2.03. The lowest lies 26° from a. The lowest isn't settled, since much of it is tunnelling between modes, which this method overestimates across weakly bound layers or chains. The middle principal value, 1.77, may be too high, since 90% of it is tunnelling between modes, which this method overestimates across weakly bound chains or molecules.", "The heat capacity is 2.04 MJ/(m³ K). In displacements as large as classical thermal motion's, the cubic forces are 16% of the harmonic ones. The strongest bonds set that figure, which says little of a loosely held atom. Over all the modes, most of which carry little heat, the phonons' widths are on average 27.1% of their frequencies, and would be 3.7% without four-phonon scattering. Four-phonon collisions make 51% of the scattering of those that carry the heat.", "Half of the heat is carried by phonons below 48 cm⁻¹, and nine tenths below 147, in a spectrum that reaches 3604 and whose widest gap runs from 2235 to 3100. Half is carried by free paths of over 2.3 nm, in modes that hold 1.3% of the heat capacity. Half is carried by phonons that are faster than 2.3 km/s, and half by those that live longer than 0.97 ps. These medians follow whichever modes still carry the heat, so more scattering can raise them.", "By frequency, in steps of 25 cm⁻¹ from zero, the shares of the heat are 14, 40, 21, 10, 3, 2, 1, 2, 1 and 2%, with 5% above 250. By branch, counted from the lowest at each wavevector, the first 6 carry 24, 24, 14, 8, 5 and 4%, and the other 150 together 22%.", "These are the 8 modes with the largest shares of the heat on this mesh of 81 wavevectors, each with its number of equivalent wavevectors, its frequency, speed and lifetime, and their joint share: branch 2 at q = (1/9, 0, −1/3), ×2, 26 cm⁻¹, 3.6 km/s, 4.9 ps, 8.5%; branch 3 at q = (1/9, 0, 0), ×2, 36 cm⁻¹, 4.8 km/s, 1.8 ps, 6.0%; branch 1 at q = (1/9, 0, 0), ×2, 20 cm⁻¹, 2.4 km/s, 6.7 ps, 5.3%; branch 2 at q = (1/9, 0, 0), ×2, 24 cm⁻¹, 2.5 km/s, 3.1 ps, 2.9%; branch 1 at q = (0, 0, 1/3), ×2, 22 cm⁻¹, 2.5 km/s, 2.5 ps, 2.6%; branch 2 at q = (1/9, 1/3, −1/3), ×4, 41 cm⁻¹, 2.4 km/s, 1.7 ps, 2.3%; branch 5 at q = (0, 0, 1/3), ×2, 56 cm⁻¹, 4.9 km/s, 0.57 ps, 2.1%; branch 1 at q = (1/9, 1/3, 1/3), ×4, 31 cm⁻¹, 2.1 km/s, 2.0 ps, 1.9%. The modes nearest Γ also stand for the longer waves that the mesh misses, so their shares, and those of the lowest frequencies, depend on the mesh. The four-phonon rates are sampled at random, so the lifetime and share of a mode that is scattered mostly that way can be far off.", "It would be 36% higher without four-phonon scattering, the same with one isotope of each element, and the same by relaxation times, which treat every collision as resisting the flow. Tunnelling between modes gives 81% of it, or 1.2 W/(m K), which is left out of the shares of the heat above. Our own correction for the longest sound waves, which phono3py's mesh samples poorly, gives 3% of the conductivity. In grains of 100 nm, whose walls scatter every phonon, it is 1.52 W/(m K), or 99% as much. That includes 1.2 W/(m K) of tunnelling, which was calculated again with the walls' scattering added to the modes' widths. Of the heat in those grains, tunnelling aside, half is carried below 49 cm⁻¹ and nine tenths below 154, and the lowest three branches carry 61%. Tunnelling isn't calculated again for the mean values without four-phonon scattering and with one isotope of each element, but is held at 1.2 W/(m K).", "By the fitted force constants, the lowest optical mode at Γ is 46 cm⁻¹, moving the atoms mostly along a, with 54% of its kinetic energy on N (26% on N4 and 23% on N2) and 29% on O; and the lowest mode of the waves that double the cell, at q = (0, 1/2, 0), is 26 cm⁻¹, with 56% of its kinetic energy on N (16% on N2 and 16% on N4), 20% on C (10% on C1) and 17% on O. Under 40 cm⁻¹ the fit can be off by tens of cm⁻¹, and can hide a weak instability. A mode can be low because its atoms are heavy, so these shares needn't show which atom is held most loosely.", "At 300 K its phonons are strongly damped. Heat then also shifts their frequencies, which is left out, and can change the value by a third or more. The widths and the four-phonon share may be too high, and the conductivity too low, since the crystal has stiff bonds, with phonons up to 3604 cm⁻¹, and where such bonds swing, as in a molecular ion, this method can overstate four-phonon scattering. Hydrogen's zero-point motion is large, and its effect on the force constants is left out. In our test, r²SCAN gave LiH 1.5 times its measured conductivity, and NaH 3 times a pressed pellet's.", "In its harmonic spectrum, by frozen waves, a mode at Γ or on the zone's boundary is too soft, beside the calculation's noise, to be sure of its frequency or that it's real.", "The remaining notes are on the crystal's structure and ground state.", "Its volume ends 6% smaller than in the measured structure from which it began. The calculation leaves out thermal and zero-point expansion."]}, "run_times": {"this_property": ["Drawing of randomly displaced supercells: 9 s on 4 vCPUs (AMD EPYC).", "r²SCAN+rVV10 single point, 74 runs: from 8 s (260 atoms, 1 k-point) to 67 s (260 atoms, 2×2×2 k-mesh) on 16 vCPUs (Intel Xeon), summing to 23 min.", "r²SCAN DFPT permittivity and Born charges with their ground state (52 atoms, 24 k-points, further k-points of its own for the field's response): 18 s on 16 vCPUs (Intel Xeon).", "phono3py and FourPhonon, phonon Boltzmann transport with three-phonon scattering and randomly sampled four-phonon processes, after a fit of force constants to given forces (52 atoms, 81 three-phonon q-points): 29 min on 16 vCPUs (AMD EPYC).", "Together these used 14 vCPU-hours."]}}